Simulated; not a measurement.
{"formula": "NaAg2YF6", "space_group": "C2/m", "property": "relaxed structure and formation energy", "method": {"name": "r²SCAN", "program": "dft", "known_error": "On oxides and halides in our tests, it missed measured formation enthalpies by 0.07 eV per atom and volumes by 1% on average. Its competing phases and elements may have used any of our builds. Put on one zero, their energies agreed within 0.13 meV per atom in nine of ten, but about one magnetic run in fifty ended in another state."}, "notes": ["A learned potential took the relaxation's first steps, and DFT finished it. No distortion of lower symmetry was looked for, except any that an order of spins or orbitals brings, so the crystal may be unstable against one.", "The hull is built from a list of measured and predicted phases of these elements, in the same method. Most of those were relaxed by a learned potential and then loosely by DFT, which in a few left the potential's cell as it was.", "In our tests the cohesive energies of 22 transition metals missed by 0.4 eV per atom on average, and a compound carries its elements' errors in proportion.", "A label such as F1 counts that element's sites, in the structure's order.", "The formation energy is relative to bcc Na, fcc Ag, hcp Y (ferromagnetic in r²SCAN, unlike the real metal; the moments lower that metal by about 40 meV per Y atom) and F₂ molecules.", "Our list of phases has no other structure of this formula, so none was compared.", "r²SCAN puts Cu's and Ag's filled d levels too high, so such a compound's gap is typically 1 to 2 eV too narrow, and can close."], "structure": {"cell": {"a": 10.222, "b": 6.036, "c": 5.925, "beta": 125.19}, "sites": [["Na", "2a", 0, 0, 0], ["Ag", "4i", 0.2466, 0, 0.7711], ["Y", "2d", 0, 0.5, 0.5], ["F", "4i", 0.2583, 0, 0.3984], ["F", "8j", 0.0748, 0.2524, 0.8184]], "relaxed_in": "r²SCAN", "before_relaxation": {"source": "a calculated one from the Alexandria database", "space_group": "P-1", "cell": {"a": 5.984, "b": 6.066, "c": 6.088, "alpha": 61.55, "beta": 60.63, "gamma": 60.92}, "sites": [["Na", "1a", 0, 0, 0], ["Ag", "2i", 0.2323, 0.2507, 0.2304], ["Y", "1h", 0.5, 0.5, 0.5], ["F", "2i", 0.1691, 0.3417, 0.8072], ["F", "2i", 0.2044, 0.8321, 0.3112], ["F", "2i", 0.4032, 0.7338, 0.7415]]}}, "values": {"formation_energy_eV_per_atom": -2.791, "energy_above_hull_meV_per_atom": 79, "cohesive_energy_eV_per_atom": 4.41, "band_gap_eV": 2.88, "gap_is_direct": false, "least_direct_gap_eV": 2.98, "density_g_per_cm3": 4.91, "volume_Å3_per_atom": 14.94, "magnetic_order": "none", "dimensions_of_bonding": 3, "is_polar": false, "nearest_neighbours_Å": {"Y–F": 2.17, "Na–F": 2.24, "Ag–F": 2.28}, "neighbours": {"Na": "6 F (4 at 2.24 and 2 at 2.32 Å) [NaF₆ octahedron, angles 86 to 94°]", "Ag": "5 F (1 at 2.28, 2 at 2.46 and 2 at 2.52 Å) [distorted AgF₅ square pyramid]", "Y": "6 F (4 at 2.17 and 2 at 2.18 Å) [YF₆ octahedron, angles 87 to 93°]", "F1": "1 Y at 2.18 Å, 1 Ag at 2.28 Å and 1 Na at 2.32 Å", "F2": "1 Y at 2.17 Å, 1 Na at 2.24 Å and 2 Ag at 2.46 and 2.52 Å"}, "shortest_distances_of_other_pairs_Å": {"Na–Ag": 3.48, "Ag–Y": 3.53}, "lowest_mixture_of_other_formulas": [{"formula": "NaYF4", "space_group": "P3", "share_of_atoms": 0.6, "formation_energy_eV_per_atom": -4.011, "structure_is_from": "the Materials Project"}, {"formula": "AgF", "space_group": "P6_3/mmc", "share_of_atoms": 0.4, "formation_energy_eV_per_atom": -1.159, "structure_is_from": "our own calculations"}], "energy_above_that_mixture_meV_per_atom": 79}, "notes_on_the_results": {"notes": ["The crystal's relaxation began in space group P-1 with 10 atoms in the primitive cell, and ended within 0.03 Å of the higher symmetry of space group C2/m.", "Through its 6 F, Na shares edges with 2 Ag, and corners with 6 Ag and 6 Y. Through its 5 F, Ag shares edges with 1 Na, 2 Ag and 1 Y, and corners with 3 Na and 3 Y. Through its 6 F, Y shares edges with 2 Ag, and corners with 6 Na and 6 Ag.", "The AgF in the mixture lies 20 meV per atom below a measured form, which is in space group Fm-3m (COD 9008598).", "No moments survive from a start with parallel spins.", "The band gap is indirect, from the zone-boundary point k = (1, 0, 0) to Γ. The least direct gap lies at Γ. Here k is in the reciprocal axes of the conventional cell."]}, "run_times": {"relaxation_and_ground_state": ["The learned potential PET-MAD, first guess at the structure, which DFT may not use (10 atoms): 12 s on 4 vCPUs (AMD EPYC).", "r²SCAN single point (10 atoms, 4×4×4 k-mesh, spin-polarised): 25 s on 4 vCPUs (Intel Xeon).", "r²SCAN relaxation, 2 runs (10 atoms): 8 s (7×7×7 k-mesh, 2 steps) and 9 s (4×4×4 k-mesh, 7 steps) on 16 vCPUs.", "r²SCAN single point with band energies (10 atoms, 4×4×4 k-mesh, bands at 229 k-points): 5 s on 16 vCPUs (AMD EPYC).", "r²SCAN single point with band energies (10 atoms, 4×4×4 k-mesh, bands at 29 k-points): 13 s on 4 vCPUs (Intel Xeon).", "Together these used 9.2 vCPU-minutes."]}}